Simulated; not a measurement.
{"formula": "KSrLaCl6", "space_group": "P-31c", "property": "Bader charges", "method": {"name": "r²SCAN+rVV10, with Bader's analysis of the density", "program": "our DFT code", "known_error": "In our tests on over 100 crystals, our DFT code's and VASP's mean charges of an element differed by 0.01 e in the median, and by about 0.3 e at most, in perchlorates, where our DFT code's match a calculation with all the electrons."}, "notes": ["A Bader charge is not an oxidation state: in a salt it's usually smaller, and in an alloy it also counts how the atoms share the space.", "Our own script averages the atoms' charges, and gives any maximum of the density on a bond between two like atoms of a non-metal or metalloid to those atoms.", "The remaining notes are on the crystal's structure and ground state.", "The gap of a halide in r²SCAN+rVV10 is typically 25 to 35% too narrow, by our tests."], "values": {"mean_charges_e": {"K": 0.88, "Sr": 1.63, "La": 2.13, "Cl": -0.77}, "mean_basin_volumes_Å3": {"K": 22.0, "Sr": 19.0, "La": 20.9, "Cl": 38.2}}, "structure": {"cell": {"a": 7.485, "c": 12.389}, "sites": [["K", "2b", 0, 0, 0], ["Sr", "2c", "1/3", "2/3", 0.25], ["La", "2d", "2/3", "1/3", 0.25], ["Cl", "12i", 0.0091, 0.3635, 0.628]], "relaxed_in": "r²SCAN+rVV10", "starting_structure": "a calculated one from the Alexandria database"}, "ground_state": {"method": "r²SCAN+rVV10", "program": "our DFT code", "energy_above_hull_meV_per_atom": 101, "magnetic_order": "none"}, "notes_on_the_results": {"notes": ["The basins leave out 3% of the cell, where the density is under 0.001 electrons per bohr³."]}, "run_times": {"this_property": ["Our DFT code, r²SCAN+rVV10 single point with Bader charges (18 atoms, 75 k-points): 17 s on 16 vCPUs (Intel Xeon)."]}}